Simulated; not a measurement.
{"fragment": "P2", "formula": "P2", "face": "Mo₃Si(110)", "about": "Part of a survey of atoms and small clusters of C, B, Si and P, some with N or O, which a precursor or co-reactant might leave in the thermal atomic layer deposition of Mo3Si on itself. The slab was cut from the crystal at rev-vdW-DF2's lattice (a = 4.891 Å), and is 6.7 Å thick, with its lowest 44% of atoms held and Si outermost. In rev-vdW-DF2 it had the lowest surface energy of 15 endings of 5 low-index faces that aren't polar, each in its smallest cell, at chemical potentials midway between those of the film's equilibria with its two neighbouring solids. In rev-vdW-DF2's tests of this slab with Cl, CO and an adatom, a finer k-mesh than the energies' moved an energy of adsorption by up to 0.008 eV (0.5%), a wider cell (where the site was the same) by 0.005 eV (0.3%), and more held layers by 0.05 eV (3.1%), where the percentages are of those energies' mean size.", "method": "Plane-wave PAW DFT. rev-vdW-DF2 made the structures and vibrations, from starts that learned potentials proposed, and r²SCAN+rVV10, optB88-vdW and RPBE are single points on those structures. optB88-vdW is close kin to rev-vdW-DF2, so their agreement shows little, and RPBE has no dispersion, so it binds large fragments too weakly. A star marks what is adsorbed. Each fragment is alone in its cell on a clean face, where a film that grows is crowded and rough. Energies are electronic, with no zero-point energy unless they say so. The slab is Mo48Si24, with its lowest 32 atoms held, in a cell of 1.35 nm² by 20 Å, with a dipole correction. Its k-mesh is 2×2 shifted for structures and 3×3 shifted for energies, which are extrapolated from a Gaussian smearing of 0.2 eV. Each energy had a search for lower electronic states. rev-vdW-DF2's also tested for a magnet, and the other methods have spin only where it found one. Free molecules and solids were relaxed in rev-vdW-DF2 too, in cells and meshes of their own, and each method has one cutoff for them and the slab. Atoms count as bonded within 1.22 times the sum of their covalent radii plus 0.1 Å, and hollows of different stacking aren't told apart. Wavenumbers are with the slab held still, so by the reduced mass the stretch of a bond to one of its atoms is too low, by up to about half where that atom is much the lighter.", "search": "The learned potential PET-MAD relaxed 40 starts, which were made by docking it at random sites. It then tried 16 changes to the lowest. Another learned potential relaxed 48 more starts. DFT relaxed 3 of the proposed structures.", "known_errors": ["Against 9 binding energies of H, O and small molecules on Ru, Rh and Ir, derived from measurements, the mean absolute error was 0.33 eV (29% of the mean size) in rev-vdW-DF2, 0.49 (43%) in r²SCAN+rVV10, 0.33 (29%) in optB88-vdW and 0.29 (25%) in RPBE. In rev-vdW-DF2, all of them were too strong. RPBE's error is mostly that of NH₃ and two alkanes, which it binds too weakly or not at all. In rev-vdW-DF2, 7 differences between them of over 0.2 eV (0.61 on average) were 25% off, and 100% had the right sign. So rev-vdW-DF2 missed our pass mark (0.2 eV and 25%, with differences under 50% off and 85% right in sign). Trends between faces are barely tested. No measured case had a halogen, a precursor or a large ligand, or was on Mo or a compound.", "No measured case had B, Si, P, a bare cluster or a C–C scission, and the error in an energy of formation grows with each atom.", "A random 75 early fragments were searched again, about three times as hard and from another seed. In rev-vdW-DF2 that found a state over 0.1 eV lower (3% of a mean formation energy) in 6 of them, by at most 0.8 eV. The larger ones among them had had about 50 to 65 starts on PET-MAD, where later ones have 112."], "first_starts_that_became_something_else_on_PET-MAD": {"2 P*": 2}, "formation_energy_eV": {"reaction": "2 PH3(g) → P2* + 3 H2(g)", "rev-vdW-DF2": -2.41, "r²SCAN+rVV10": -2.29, "optB88-vdW": -2.28, "RPBE": -1.69, "range": "0.72 eV, 33% of their mean size (0.13 eV without RPBE)", "signs": "agree"}, "formation_energy_per_atom_eV": {"rev-vdW-DF2": -1.21, "r²SCAN+rVV10": -1.14, "optB88-vdW": -1.14, "RPBE": -0.85}, "in_rev-vdW-DF2": {"bonded": "P to 2 Mo and 2 Si (×2)", "bonds_to_the_slab_Å": {"P1–Si(s)": [2.29, 2.86], "P1–Mo(s)": [2.48, 2.59], "P2–Si(s)": [2.29, 2.86], "P2–Mo(s)": [2.48, 2.59]}, "bader_charge_e": -1.27, "bader_charges_e": {"P1": -0.64, "P2": -0.64}, "work_function_eV": {"clean": 4.7, "with_it": 4.92}, "d_band_centre_of_the_bonded_atoms_when_clean_eV": -0.28, "largest_move_of_a_slab_atom_Å": 0.12, "wavenumbers_cm-1": "138 140 169 188 319 327", "poses_and_their_eV_above_it_on_the_structures_mesh": [["P to 2 Mo and 2 Si (×2)", 0.0], ["P to 3 Mo and 1 Si (×2)", 0.37]], "structure_Å": "P1 0.00 0.00 1.41; P2 -2.35 1.67 1.42; Mo(s) 0.07 -1.55 -0.52; Mo(s) -0.72 1.48 -0.58; Si(s) -2.34 -0.81 -0.01; Si(s) 1.72 0.63 0.04; Mo(s) -3.83 1.21 -0.52; Si(s) -2.33 3.50 0.04"}, "notes_on_the_results": {"doubts": ["It is 0.37 eV higher in rev-vdW-DF2 in the lowest pose found with no bond past the usual limit."]}, "run_times": ["a search for a fragment's poses with the learned potential PET-MAD (74 atoms): 124 s on 16 vCPUs (AMD EPYC).", "relaxations with a learned potential, and not DFT (74 atoms): 2 s on one shared H100.", "rev-vdW-DF2 relaxation of a slab, 4 runs (72 to 74 atoms): 31 to 93 s each on 16 vCPUs (AMD EPYC, Intel Xeon).", "rev-vdW-DF2 single point on a slab, with a search for lower electronic states, 3 runs (72 to 74 atoms): 20 to 358 s each on 16 vCPUs (AMD EPYC, Intel Xeon).", "r²SCAN+rVV10 single point on a slab, with a search for lower electronic states, 2 runs (72 to 74 atoms): 99 to 105 s each on 16 vCPUs (AMD EPYC).", "optB88-vdW single point on a slab, with a search for lower electronic states, 2 runs (72 to 74 atoms): 37 to 49 s each on 16 vCPUs (AMD EPYC).", "RPBE single point on a slab, with a search for lower electronic states, 2 runs (72 to 74 atoms): 42 to 44 s each on 16 vCPUs (AMD EPYC, Intel Xeon).", "rev-vdW-DF2 force constants of an adsorbate by finite differences in the DFT code (74 atoms): 322 s on 16 vCPUs (Intel Xeon)."]}